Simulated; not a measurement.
{"formula": "BaZrO3", "space_group": "Pm-3m", "property": "point defect", "of": {"defect": "V on Zr's site"}, "method": {"name": "r²SCAN supercell at one k-point, searched from several starting structures in PBEsol, relaxed in VASP, given its energies by single points in our DFT code, corrected for its size, and set against HSE06's band edges", "program": "VASP 6.6.1 for the supercells' structures, with our DFT code for their energies, our DFT code for the band edges and the permittivity, and pydefect 0.10.1 for the correction", "known_error": "Twenty-nine levels of Ti to Cu, nearly all in tetrahedral semiconductors, were 0.2 eV from measured ones on average, but both in gaps of over 3.5 eV were 0.8 too high; formation energies were 0.5 eV off for Schottky and Frenkel pairs, nearly all in halides, and a like calculation of neutral oxygen vacancies was 0.8 eV off. All those tests but the oxygen vacancies' had VASP's energies for the supercells, and not our DFT code's. The cells weren't relaxed again in our DFT code, which would usually change the energies only slightly. A capture's relaxation and emission peak are more sensitive to that."}, "notes": ["Where V has a partly filled d or f shell, its levels are less sure, since r²SCAN misplaces such a shell.", "The remaining notes are on the crystal's structure and ground state.", "The gap in r²SCAN is typically 20 to 30% too narrow, by our tests."], "caution": "Some of these results are doubtful; see the notes after them.", "values": {"host_band_gap_eV": 4.69, "stable_charges": [1, 0, -1, -2], "transition_levels": [{"charges": "+1/0", "above_valence_band_eV": 2.56, "below_conduction_band_eV": 2.13}, {"charges": "0/-1", "above_valence_band_eV": 3.07, "below_conduction_band_eV": 1.62}, {"charges": "-1/-2", "above_valence_band_eV": 3.91, "below_conduction_band_eV": 0.78}], "formation_energy_with_fermi_level_at_valence_band_top_eV": {"+1": -1.79, "0": 0.77, "-1": 3.84, "-2": 7.75}, "formation_energy_with_fermi_level_in_mid_gap_eV": 0.55, "growth_for_these_energies": {"favours_the_defect": "most", "chemical_potentials_from_elements_at_0_K_eV": {"V": -0.15, "Zr": -2.97}, "in_equilibrium_with": ["solid Ba₃V₂O₈ from the Materials Project", "solid Ba₈V₇O₂₂ from the Materials Project", "solid BaV₁₃O₁₈ from the Materials Project"]}, "unpaired_electrons": {"+1": 0, "0": 1, "-1": 2, "-2": 3}, "capture_of_a_carrier": {"charge_before": 0, "captures": "hole", "zero_phonon_line_eV": 2.56, "relaxation_energy_eV": 0.95, "mean_phonon_energy_meV": 70, "huang_rhys_factor": null, "classical_barrier_to_nonradiative_capture_eV": null, "emission_peak_if_radiative_eV": 1.61, "emission_width_at_300_K_eV": 0.65}}, "structure": {"cell": {"a": 4.205}, "sites": [["Ba", "1a", 0, 0, 0], ["Zr", "1b", 0.5, 0.5, 0.5], ["O", "3c", 0, 0.5, 0.5]], "relaxed_in": "r²SCAN", "starting_structure": "a measured one from the Crystallography Open Database"}, "ground_state": {"method": "r²SCAN", "program": "our DFT code", "energy_above_hull_meV_per_atom": 0, "magnetic_order": "none"}, "notes_on_the_results": {"notes": ["Charges from +1 to −3 were calculated, in a supercell of 60 atoms whose images lie 10.3 Å apart. There, at one mean-value k-point, away from Γ, VASP relaxed 21 defect structures with PBEsol, and then, with r²SCAN, the best at each charge that the defect held. A relaxation stops, often at its first step in the second functional, once it is predicted to gain under 4 meV more in the first or 8 meV in the second, and that gain is counted. One that runs out of steps may have up to 50 meV left. The size correction (after Kumagai and Oba) uses a static permittivity of 54.", "Aligned by the mean electrostatic potential, HSE06's valence-band top lies 0.72 eV below r²SCAN's, and its conduction-band bottom 0.28 eV above r²SCAN's, whose gap is 3.68 eV with the supercell's settings. Unless it is said below, a deep level stays put while those edges move, so its depth changes by that edge's shift.", "The formation energies and levels are from single points in our DFT code with r²SCAN, at the same k-point, on the structures that VASP relaxed: the perfect cell's and the defect's at charges of +1, 0, −1, −2 and −3. The elements' energies are our DFT code's too, as the chemical potentials are. The structures, the spins, the orbitals that decide which states count and the relaxation that follows a capture are VASP's. So are r²SCAN's own gap and band edges above, and the energy by which the perfect crystal traps a carrier, which therefore compares only roughly with the energies here.", "At a charge of +1, it has 6 O at 1.91 to 1.97 Å, where Zr had 6 O at 2.10 Å. At a charge of 0, with one unpaired electron and 88% of the atoms' spin on one V, it has 6 O at 1.89 to 2.07 Å, where Zr had 6 O at 2.10 Å. At a charge of −1, with two unpaired electrons and 95% of the atoms' spin on one V, it has 6 O at 2.07 Å, where Zr had 6 O at 2.10 Å. At a charge of −2, with three unpaired electrons and 89% of the atoms' spin on one V, it has 6 O at 2.14 Å, where Zr had 6 O at 2.10 Å.", "At a charge of 0 the defect can capture a hole from the valence-band top, which frees 2.56 eV. The atoms then move, by 1.5 amu^½ Å in mass-weighted distance, and give 0.95 eV to phonons, so the emission peaks at 1.61 eV. Of that relaxation, 0.43 eV is the correction for the cell's size, mostly for the ions' polarisation beyond it. The motion and its forces are only those within the cell. By the forces that set off that motion, the phonons' mean energy is 70 meV. That makes the band 0.61 eV wide at half its height in the cold, and 0.65 eV at 300 K. The classical barrier to capture and the Huang–Rhys factor are too sensitive to the small forces that were left on the initial structure to be given. Any error in HSE06's gap passes into these energies. Stiff modes rule the phonons' mean energy, so a Huang–Rhys factor made from it would be a lower bound. This isn't the light of a transition within V's own d or f shells, which wasn't calculated. The hole is taken from its band's edge, though by this method it first traps itself in this crystal, by 0.35 eV, which would lower the zero-phonon line by as much. In our tests in GaN, this method's emission peaks were 0.15 to 0.9 eV too low.", "With the Fermi level at the valence-band top, the formation energy is 14.45 eV at a charge of −3. By these runs that charge is never stable, and in a larger cell the defect may not keep it.", "O₂ is taken as no richer than at 1000 K and 1 bar, and all else is at 0 K. With the Fermi level less than 1.79 eV above the valence-band top, or less than 0.85 eV below the conduction-band bottom, its energy is below zero, so it would form until it had pushed the Fermi level back.", "Only the nearest neighbours are listed, so longer bonds may be left out. HSE06 often makes so wide a gap too narrow, by a few tenths of an eV or, in the widest, by over 2 eV, so levels may lie further from one edge or both than is given, and one just inside the true gap may be missed. The edges' error also passes into the formation energies of charged states, and of those with a shallow or localised carrier."]}, "run_times": {"this_property": ["Our DFT code, r²SCAN single point, 7 runs: from 2 s (5 atoms, 128 k-points) to 2.7 min (60 atoms, 1 k-point, spin-polarised, charged cell) on 4 vCPUs, summing to 6.2 min.", "Our DFT code, HSE06 single point with band energies (5 atoms, 5×5×5 k-mesh, bands at 1 k-point): 8 s on 16 vCPUs (AMD EPYC).", "Our DFT code, r²SCAN single point with band energies (5 atoms, 256 k-points, bands at 4 k-points): 4 s on 4 vCPUs (AMD EPYC).", "Our DFT code, r²SCAN DFPT Γ-point phonons, permittivity and Born charges with their ground state (5 atoms, 128 k-points, 128-point k-mesh for the density and further k-points of its own for the field's response): 17 s on 4 vCPUs (AMD EPYC).", "pydefect, finite-size charge corrections, 24 runs: 1 to 3 s each on 4 vCPUs, summing to 50 s.", "Its runs, timed or not, include those on the perfect crystal, and any on an element, but not those behind its hull of competing phases."]}}